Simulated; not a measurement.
{"formula": "K3USb2Se6", "space_group": "C2/m", "property": "magnetic ground state among collinear orders", "method": {"name": "r²SCAN+rVV10", "program": "dft", "known_error": "On compounds of Ce, Yb and the actinides in our tests, it told rightly whether a magnet has a net moment or is an antiferromagnet in 29 of 41, and gave moments to 30 of 43 that have no magnetic order. Its competing phases and elements may have used any of our builds. Put on one zero, their energies agreed within 0.13 meV per atom in nine of ten, but about one magnetic run in fifty ended in another state."}, "notes": ["The moments are spins alone, and a site's is that within a sphere whose radius is about 0.4 of its atom's shortest bond.", "The values with spin–orbit coupling rest on a further run, with no atom moved and the spins started along c. All the others leave it out. A small change in an actinide's spin doesn't show that the coupling matters little.", "A partly filled 5f shell has several states in r²SCAN, and a calculation can end in one that is up to 0.1 eV per atom above the lowest, with another gap and another ranking of the magnetic orders.", "The moments on uranium are the spins alone, without the orbital moment, which opposes the spin and is usually as large or larger. The real moments on uranium, and their order, may be quite different, or they may vanish.", "The fillings of the 5f orbitals in these states weren't compared, so some of the difference between them may not be a coupling of the spins.", "r²SCAN puts the filled 5f levels of uranium too high and the empty ones too low, so the real gap may be much wider than r²SCAN's.", "The ground state's band edges weren't searched for again with spin–orbit coupling, so its gap with that may be too wide. The ground state's two gaps alone don't show whether spin–orbit coupling has inverted the bands.", "With spin–orbit coupling a gap in r²SCAN+rVV10 is usually too narrow, unless the bands are inverted, so it needn't be nearer the real one than the gap without."], "caution": "Some of these results are doubtful; see the notes after them.", "values": {"magnetic_order": "antiferromagnetic", "kind_of_order_is_decided_in_this_method": true, "net_moment_μB_per_formula_unit": 0.0, "site_moments_μB": {"U": [2.67, -2.67]}, "with_spin_orbit": {"sizes_of_spin_moments_μB": {"U": 2.53}}, "without_it_on_the_same_k_points": {"sizes_of_spin_moments_μB": {"U": 2.67}}, "list_of_orders": [{"order": "the ground state's order (spins opposed in 2/3 of the U–U pairs at 7.33 Å and none at 7.97 Å)", "energy_meV_per_magnetic_atom": -45}, {"order": "spins opposed in 2/3 of the U–U pairs at 7.33 Å and all at 7.97 Å", "energy_meV_per_magnetic_atom": -45}, {"order": "parallel spins", "energy_meV_per_magnetic_atom": 0}, {"order": "spins opposed in none of the U–U pairs at 7.33 Å and all at 7.97 Å", "energy_meV_per_magnetic_atom": 0.2}]}, "structure": {"cell": {"a": 7.36, "b": 12.748, "c": 7.933, "beta": 108.02}, "sites": [["K", "2a", 0, 0, 0], ["K", "4g", 0, 0.3328, 0], ["U", "2d", 0, 0.5, 0.5], ["Sb", "4h", 0, 0.1667, 0.5], ["Se", "4i", 0.2327, 0, 0.7106], ["Se", "8j", 0.2389, 0.3312, 0.7102]], "relaxed_in": "r²SCAN+rVV10", "starting_structure": "a calculated one from the Alexandria database"}, "ground_state": {"method": "r²SCAN+rVV10", "program": "dft", "energy_above_hull_meV_per_atom": 42}, "notes_on_the_results": {"notes": ["By their coarse meshes of k-points, the list's energies can be several meV off.", "Spins are opposed in 2/3 of the U–U pairs at 7.36 Å and in none at 7.93 Å. The spins form alternating (110) layers, 6.1 Å apart. With its spins parallel, the net moment is 3.00 μB per formula unit, which counts the spin outside the spheres too.", "This is the lowest state found from seven collinear starts. The list's distances and energies, per U, are from rougher runs with fewer k-points, on the structure relaxed from parallel spins. With the two compared states relaxed and with the full k-points, this state lies 49 meV per U below parallel spins. The list leaves out further states, from −2.0 up."]}}